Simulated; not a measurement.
{"formula": "MgRhAl3", "space_group": "Pnma", "property": "electric field gradients and quadrupole couplings", "method": {"name": "r²SCAN", "program": "dft", "known_error": "In our tests on 74 crystals, 83 quadrupole couplings of various elements lay typically 10% from the measured ones, and within 25% four times in five, though small ones can be far off."}, "notes": ["The gradients are for atoms at rest. Vzz is the tensor's principal value of largest size. A coupling is the size of eQVzz/h, for the isotope's tabulated quadrupole moment Q (Stone, IAEA, INDC(NDS)-0833, 2021). A site's number counts its element's sites in the structure's order."], "caution": "Some of these results are doubtful; see the notes after them.", "values": {"sites": {"Mg": {"Vzz_1e21_V_per_m2": 1.11, "asymmetry": 0.19, "isotope": "25Mg", "quadrupole_coupling_size_MHz": 5.35, "highest_NQR_line_MHz": 1.59}, "Rh": {"Vzz_1e21_V_per_m2": -6.51, "asymmetry": 0.68}, "Al1": {"Vzz_1e21_V_per_m2": -1.08, "asymmetry": 0.49, "Vzz_axis": "at 54° to its shortest bond (to Rh)", "isotope": "27Al", "quadrupole_coupling_size_MHz": 3.82, "highest_NQR_line_MHz": 1.1}, "Al2": {"Vzz_1e21_V_per_m2": 0.99, "asymmetry": 0.23, "Vzz_axis": "at 69° to its shortest bond (to Rh)", "isotope": "27Al", "quadrupole_coupling_size_MHz": 3.5, "highest_NQR_line_MHz": 1.04}, "Al3": {"Vzz_1e21_V_per_m2": -4.48, "asymmetry": 0.08, "Vzz_axis": "towards a neighbouring Rh", "isotope": "27Al", "quadrupole_coupling_size_MHz": 15.9, "highest_NQR_line_MHz": 4.76}}}, "structure": {"cell": {"a": 8.433, "b": 3.677, "c": 10.991}, "sites": [["Mg", "4c", 0.1575, 0.25, 0.0115], ["Rh", "4c", 0.1548, 0.25, 0.6307], ["Al", "4c", 0.0444, 0.25, 0.4142], ["Al", "4c", 0.318, 0.25, 0.2829], ["Al", "4c", 0.4313, 0.25, 0.717]], "relaxed_in": "r²SCAN", "starting_structure": "a calculated one from the Alexandria database"}, "ground_state": {"method": "r²SCAN", "program": "dft", "energy_above_hull_meV_per_atom": 87, "magnetic_order": "none"}, "notes_on_the_results": {"notes": ["By Löwdin's projections, Al1's p orbital along the axis of Vzz holds 0.81 electrons, and the two across it 0.73 each on average; Al2's p orbital along the axis of Vzz holds 0.85 electrons, and the two across it 0.76 each on average; Al3's p orbital along the axis of Vzz holds 0.93 electrons, and the two across it 0.74 each on average. These counts move charge from anions to cations, so they compare only between sites with like neighbours, and to about 0.03 electron. In our tests an imbalance of under 0.2 electron followed the gradient poorly.", "At Mg and Rh, a coarser mesh of k-points may change the gradient by up to a quarter, or by 0.04 × 10²¹ V/m² where it is small."]}, "run_times": {"this_property": ["r²SCAN single point with electric field gradients, 2 runs (20 atoms): 10 s (280 k-points) and 14 s (600 k-points) on 16 vCPUs (AMD EPYC).", "r²SCAN single point (20 atoms, 280 k-points): 13 s on 16 vCPUs (AMD EPYC).", "Together these used 9.9 vCPU-minutes."]}}